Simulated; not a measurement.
{"formula": "CrOF", "space_group": "P2_1/m", "property": "orbital make-up of the electronic states", "method": {"name": "r²SCAN+U (U = 1 eV on Cr), with Löwdin's projections of the states", "program": "our DFT code", "known_error": "In our tests on eleven compounds of Cr to Ni, VASP's U, which acts on other orbitals than our DFT code's, gave the d states 1 to 9 points more of the valence edge, in one made the lowest empty state another band's, and moved the d states' centre up by up to 0.4 eV and the anion's p down by up to 0.6 in the five where those were compared, while another choice of orbitals often changes a share by 10 to 60% of itself."}, "notes": ["Our DFT code projects the states on free atoms' orbitals, made orthogonal by Löwdin's method, and our own script averages over energy, so counts and shares are approximate.", "A shell's centre is the mean energy of the middle 80% of its filled states, over all its element's atoms, and its marks are the means around their 10% and 90% points. Its count includes its share of the bonds, so a formally empty shell has one too.", "What a shell has below the lowest energy that is counted, as in the 2s bands of N, O and F, is left out, so its count can be short.", "Energies are from the valence-band top, and states are counted down to −12 eV. A shell may have gaps between its marks, so its centre is a mean and needn't be a level. Weight in a distant band can pull a mark far out, and the centre too.", "The U lowers the filled states of the shell that it acts on and raises the empty ones, so these figures depend on its size.", "The shares of the highest filled and the lowest empty state are means over any states that are degenerate with them. Those within 0.3 eV can differ, since a flatter band nearby can outweigh that state.", "The rest of the states lies in shells that aren't named, such as most elements' outer s, or in no orbital, as between the atoms. Most metals' empty p shells aren't projected on, so their neighbours' counts and shares take in part of that weight.", "The remaining notes are on the crystal's structure and ground state.", "In our tests on oxides, the gap in r²SCAN with a U missed measured ones by 0.5 eV on average, and was about as often too wide as too narrow.", "r²SCAN+U can choose the wrong magnetic order, or give one to a crystal that really has none."], "caution": "The crystal's structure or ground state is in some doubt; see the notes after the results.", "values": {"filled_shells": {"Cr 3d": {"electrons_per_atom": 4.0, "centre_eV": -2.96, "lower_mark_eV": -6.5, "upper_mark_eV": -0.7}, "O 2p": {"electrons_per_atom": 5.0, "centre_eV": -3.96, "lower_mark_eV": -6.3, "upper_mark_eV": -1.4}, "F 2p": {"electrons_per_atom": 5.6, "centre_eV": -5.87, "lower_mark_eV": -7.1, "upper_mark_eV": -3.9}}, "shares_within_0.3_eV_of_the_valence_band_top_percent": {"Cr 3d": 56, "O 2p": 38, "F 2p": 2, "the rest": 4}, "shares_within_0.3_eV_of_the_conduction_band_bottom_percent": {"Cr 3d": 77, "F 2p": 10, "O 2p": 3, "the rest": 10}, "shares_of_the_highest_filled_state_percent": {"Cr 3d": 58, "O 2p": 37, "F 2p": 2, "the rest": 4}, "shares_of_the_lowest_empty_state_percent": {"Cr 3d": 79, "F 2p": 11, "O 2p": 1, "the rest": 9}}, "structure": {"cell": {"a": 7.623, "b": 2.993, "c": 12.726, "beta": 84.18}, "sites": [["Cr", "2e", 0.1609, 0.25, 0.4577], ["Cr", "2e", 0.3364, 0.25, 1.0301], ["Cr", "2e", 0.7277, 0.25, 0.3419], ["Cr", "2e", 0.619, 0.25, 0.7592], ["O", "2e", 0.5207, 0.25, 0.2715], ["O", "2e", 0.5285, 0.25, 0.9167], ["O", "2e", 0.9117, 0.25, 0.4389], ["O", "2e", 0.7572, 0.25, 0.6281], ["F", "2e", 0.2262, 0.25, 0.1814], ["F", "2e", 0.1743, 0.25, 0.7384], ["F", "2e", 0.3666, 0.25, 0.5633], ["F", "2e", 0.7983, 0.25, 0.0174]], "relaxed_in": "r²SCAN+U (U = 1 eV on Cr)", "starting_structure": "a calculated one from the Materials Project"}, "ground_state": {"method": "r²SCAN+U", "program": "our DFT code", "energy_above_hull_meV_per_atom": 93, "magnetic_order": "ferrimagnetic"}, "notes_on_the_results": {"notes": ["The remaining notes are on the crystal's structure and ground state.", "The crystal's relaxation moved far from the starting structure.", "Another structure of this formula, one from the Materials Project in space group Pmmn, lies 58 meV per atom below the crystal."]}, "run_times": {"this_property": ["Our DFT code, r²SCAN+U single point with density of states (24 atoms, 108 k-points, 760-point k-mesh for the density of states, spin-polarised): 69 s on 16 vCPUs (AMD EPYC)."]}}